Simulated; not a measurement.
{"formula": "K2HfTeO6", "space_group": "Fm-3m", "property": "band gap under pressure", "method": {"name": "r²SCAN, from cells of slightly less and more volume with the shape and atoms relaxed, at 0 K", "program": "dft", "known_error": "In our tests of r²SCAN on nine mostly stiff crystals without moments, the gap's dE/d ln V was on average 1.0 eV from the measured one and its dE/dP 7 meV per GPa, though a soft crystal's error per GPa can be many times that."}, "notes": ["The slopes leave out spin–orbit coupling, which can change them.", "The remaining notes are on the crystal's structure and ground state.", "The gap in r²SCAN is typically 20 to 30% too narrow, by our tests."], "values": {"gap_slope_with_pressure_meV_per_GPa": 64.2, "gap_slope_with_log_volume_eV": -11.2, "least_direct_gap_slope_with_log_volume_eV": -11.3, "hydrostatic_bulk_modulus_GPa": 175}, "structure": {"cell": {"a": 8.008}, "sites": [["K", "8c", 0.25, 0.25, 0.25], ["Hf", "4a", 0, 0, 0], ["Te", "4b", 0.5, 0.5, 0.5], ["O", "24e", 0.2595, 0, 0]], "relaxed_in": "r²SCAN", "starting_structure": "a calculated one from the Open Quantum Materials Database"}, "ground_state": {"method": "r²SCAN", "program": "dft", "energy_above_hull_meV_per_atom": 0, "band_gap_eV": 3.23, "band_gap_with_spin_orbit_eV": 3.23, "magnetic_order": "none"}, "notes_on_the_results": {"notes": ["With 2% less and more volume (steps of 0.02 in ln V), and the shape and atoms relaxed, the pressure changes by +3.66 and −3.33 GPa, which is a bulk modulus of 175 GPa.", "The r²SCAN gap changes by +227 meV when squeezed and by −222 meV when stretched, so dE/d ln V is −11.22 eV and dE/dP is 64.2 meV per GPa.", "The least direct gap changes by +229 meV when squeezed and by −223 meV when stretched, so its dE/d ln V is −11.31 eV and its dE/dP is 64.7 meV per GPa."]}, "run_times": {"this_property": ["r²SCAN relaxation in a fixed cell, 3 runs (10 atoms, 7×7×7 k-mesh): from 8 s (1 step) to 16 s (3 steps) on 4 vCPUs (Intel Xeon), summing to 34 s.", "r²SCAN single point with band energies, 3 runs (10 atoms, 4×4×4 k-mesh, bands at 23 k-points): 6 s each on 4 vCPUs (Intel Xeon), summing to 18 s.", "Together these used 3.5 vCPU-minutes."]}}